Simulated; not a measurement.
{"formula": "PmRhH6", "space_group": "R-3m", "property": "effective masses", "method": {"name": "r²SCAN without spin–orbit coupling or phonons, as the bare bands' conductivity masses, averaged over each edge's carriers at 300 K", "program": "Our DFT code and BoltzTraP2 26.3.1", "known_error": "We have no test on the edges of a gap that may lie between d levels, whose masses depend strongly on the functional."}, "notes": ["A carrier's mass is the harmonic mean over directions.", "The distance to the next band is the least at one k-point, among the states within 0.1 eV of the edge.", "Real 4f levels, which are left out, can lie within the gap, and then take the place of a band edge.", "Spin–orbit coupling splits a degenerate valence top, and can make the holes' density-of-states mass lighter.", "Coordinates of k are in the reciprocal axes of the conventional cell.", "The remaining notes are on the crystal's structure and ground state.", "Pm is calculated as trivalent, with its 4f electrons held in the core, so their moment and levels are left out. Its PAW file is pslibrary's, regenerated with an added f projector that was set by agreement with VASP.", "The gap in r²SCAN is typically 20 to 30% too narrow, by our tests."], "structure": {"cell": {"a": 4.534, "c": 11.725}, "sites": [["Pm", "3a", 0, 0, 0], ["Rh", "3b", 0, 0, 0.5], ["H", "18h", 0.1601, 0.8399, 0.2439]], "relaxed_in": "r²SCAN", "starting_structure": "a calculated one from the Alexandria database"}, "values": {"electron_mass_mₑ": 0.52, "electron_masses_by_direction_mₑ": {"in the ab plane": 0.5, "along c": 0.54}, "electron_density_of_states_mass_mₑ": 2.1, "effective_density_of_conduction_states_at_300_K_per_cm3": 7.6e+19, "conduction_bottom_at": "zone-boundary point k = (0, 0.5, 1)", "distance_to_the_next_conduction_band_eV": 2.19, "hole_mass_mₑ": 0.34, "hole_masses_by_direction_mₑ": {"in the ab plane": 0.38, "along c": 0.28}, "hole_density_of_states_mass_mₑ": 0.6, "effective_density_of_valence_states_at_300_K_per_cm3": 1.2e+19, "valence_top_at": "Γ", "distance_to_the_next_valence_band_eV": 0.0}, "ground_state": {"method": "r²SCAN", "program": "our DFT code", "energy_above_hull_meV_per_atom": 0, "magnetic_order_without_4f_moments": "none"}, "notes_on_the_results": {"notes": ["Two bands meet at the valence top, to within 5 meV."]}, "run_times": {"this_property": ["Our DFT code, r²SCAN single point with band energies, 6 runs (8 atoms, 5×5×5 k-mesh): from 5 s (bands at 32 k-points) to 8 s (bands at 255 k-points) on 4 vCPUs (Intel Xeon), summing to 39 s.", "BoltzTraP2, band interpolation and Boltzmann transport (8 atoms, 3 bands, 552 irreducible k-points): 44 s on 4 vCPUs (AMD EPYC).", "Together these used 5.5 vCPU-minutes."]}}